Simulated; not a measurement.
{"formula": "Sr2MnSbO6", "space_group": "I4/m", "property": "refractive index and optical absorption", "method": {"name": "r²SCAN+U by independent particles, moved to HSE06's gap, without excitons, local fields, phonons or spin–orbit coupling", "program": "dft", "known_error": "We have no test on magnets, and in our tests on 54 other crystals with direct gaps over 1.2 eV, it missed the refractive index measured below the gap by 3% on average."}, "notes": ["In a magnet one shift for all transitions is crude, and those within an ion's own shell, which colour many such crystals, are missing. If p, d or f levels of Sb form a band edge, spin–orbit coupling mixes them, which can shrink the spread between polarisations.", "The onsets share the error of HSE06's gap. In our tests on 44 magnetic insulators of 3d metals, HSE06 missed the measured gap, mostly an edge of absorption, by 0.7 eV on average, and was usually too wide.", "Coordinates of k are in the reciprocal axes of the conventional cell.", "The remaining notes are on the crystal's structure and ground state.", "In our tests on oxides, the gap in r²SCAN with a U missed measured ones by 0.5 eV on average, and was about as often too wide as too narrow.", "r²SCAN+U can choose the wrong magnetic order, or give one to a crystal that really has none."], "caution": "Some of these results are doubtful; see the notes after them.", "structure": {"cell": {"a": 5.459, "c": 8.385}, "sites": [["Sr", "4d", 0, 0.5, 0.25], ["Mn", "2a", 0, 0, 0], ["Sb", "2b", 0, 0, 0.5], ["O", "4e", 0, 0, 0.2665], ["O", "8h", 0.1999, 0.2915, 0]], "relaxed_in": "r²SCAN+U (U = 1.7 eV on Mn)", "starting_structure": "a calculated one from the Materials Project"}, "values": {"refractive_index_at_long_wavelengths": 2.06, "electronic_permittivity": 4.25, "refractive_index_at_589_nm": 2.17, "birefringence_at_long_wavelengths": 0.039, "birefringence_at_589_nm": 0.004, "abbe_number": null, "onset_of_direct_absorption_at_1_per_μm_eV": 2.82, "onset_above_band_gap_eV": 0.8, "onset_of_direct_absorption_at_10_per_μm_eV": 2.91, "direct_absorption_at_589_nm_per_μm": 0, "efficiency_of_an_ideal_solar_cell_0.5_μm_thick_by_direct_absorption_percent": 4.5}, "ground_state": {"method": "r²SCAN+U", "program": "dft", "energy_above_hull_meV_per_atom": 0, "magnetic_order": "ferromagnetic"}, "notes_on_the_results": {"notes": ["Every transition is moved up by 1.30 eV, which makes the least direct gap 2.82 eV, as in HSE06. The band gap in HSE06 is 2.01 eV, and without phonons nothing is absorbed between the two.", "The transition across r²SCAN+U's least direct gap, at the zone-boundary point k = (0.5, 0.5, 0.5), is allowed: its Kane energy 2|p|²/m is 1.13 eV, as a mean over polarisations (0.00 across c and 3.4 along c).", "Some polarisation reaches 1 per μm at 2.82 eV, and at 3.03 eV all of them do, a spread of 0.22 eV. By axis, it is first reached at 3.03 eV across c and 2.82 eV along c.", "Up to 10 eV, the mean ε₂, smoothed, has peaks of 3.0 at 3.2 eV, 2.0 at 4.4 eV and 4.4 at 6.4 eV.", "The mean index rises by 0.1418 from 656 to 486 nm, for an Abbe number of 8.3, which doesn't count, since with phonons the crystal would absorb some of that light across its indirect gap.", "Sunlight (AM1.5G) offers 14.3 mA/cm² above the band gap of 2.01 eV, of which a film 500 nm thick on a mirror, with no reflection at its front, absorbs 2.9 by direct transitions. With only the radiative loss of a perfect absorber with that gap, a film's efficiency would be 4.5%. With so indirect a gap a real film also absorbs with a phonon's help, as silicon does, and could be far more efficient.", "The remaining notes are on the crystal's structure and ground state.", "The gap depends on the magnetic order: on the k-points of the final runs in r²SCAN+U, an order with opposed spins at +8.4 meV per Mn has a gap about 0.5 eV wider than the given order's."]}, "run_times": {"this_property": ["HSE06 single point with band energies (10 atoms, 4×4×4 k-mesh, bands at 1 k-point, spin-polarised): 20 s on 16 vCPUs (AMD EPYC).", "r²SCAN+U single point with independent-particle optics, 2 runs (10 atoms, 8×8×8 k-mesh, spin-polarised): 18 s (1 k-point for the optics, 30 empty bands) and 1.7 min (44 empty bands) on 16 vCPUs (AMD EPYC).", "Together these used 38 vCPU-minutes."]}}